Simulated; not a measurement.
{"formula": "Cs2PdBr2Cl2", "space_group": "Cmmm", "property": "Bader charges", "method": {"name": "r²SCAN+rVV10, with Bader's analysis of the density", "program": "our DFT code", "known_error": "In our tests on over 100 crystals, our DFT code's and VASP's mean charges of an element differed by 0.01 e in the median, and by about 0.3 e at most, in perchlorates, where our DFT code's match a calculation with all the electrons."}, "notes": ["A Bader charge is not an oxidation state: in a salt it's usually smaller, and in an alloy it also counts how the atoms share the space.", "Our own script averages the atoms' charges, and gives any maximum of the density on a bond between two like atoms of a non-metal or metalloid to those atoms.", "The remaining notes are on the crystal's structure and ground state.", "In our tests on compounds of Rh, Ir, Pd, Pt or Au with oxygen or a halogen, the gap in r²SCAN+rVV10 was typically 30 to 50% narrower than HSE06's, which may itself be too wide."], "values": {"mean_charges_e": {"Cs": 0.86, "Pd": 0.54, "Br": -0.52, "Cl": -0.6}, "mean_basin_volumes_Å3": {"Cs": 37.6, "Pd": 24.7, "Br": 39.0, "Cl": 31.8}}, "structure": {"cell": {"a": 10.084, "b": 11.137, "c": 4.718}, "sites": [["Cs", "4e", 0.25, 0.25, 0], ["Pd", "2c", 0.5, 0, 0.5], ["Br", "4h", 0.2559, 0, 0.5], ["Cl", "4j", 0, 0.2918, 0.5]], "relaxed_in": "r²SCAN+rVV10", "starting_structure": "a calculated one, made by putting other elements into a structure from the Materials Project or the Crystallography Open Database and relaxing it with the learned potential PET-OMat"}, "ground_state": {"method": "r²SCAN+rVV10", "program": "our DFT code", "energy_above_hull_meV_per_atom": 15, "magnetic_order": "none"}, "notes_on_the_results": {"notes": ["The basins leave out 9% of the cell, where the density is under 0.001 electrons per bohr³."]}, "run_times": {"this_property": ["Our DFT code, r²SCAN+rVV10 single point with Bader charges (7 atoms, 144 k-points): 25 s on 4 vCPUs (Intel Xeon)."]}}